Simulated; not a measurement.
{"formula": "Sr5SeS4", "space_group": "C2/m", "property": "point defect", "of": {"defect": "Sr vacancy", "site": ["Sr", "2a", 0, 0, 0]}, "method": {"name": "HSE06 supercell at one k-point, with the atoms held where r²SCAN+rVV10 left them after a search in PBEsol, and corrected for its size", "program": "VASP 6.6.1, with our DFT code for the band gap and the permittivities, and pydefect 0.10.1 for the correction", "known_error": "This sort of defect wasn't checked systematically, but donors' levels deeper than 0.1 eV were 0.3 eV from measured ones on average, and anion vacancies' 0.5 eV; it binds localised holes less deeply than our study in r²SCAN, by up to 2 eV in the widest gaps."}, "notes": ["At a charge of 0 or above, the vacancy's holes can bond the anions around it in many ways. So further starting structures brought those anions together, or moved one towards the empty site. The most promising new structures, if any, were also relaxed in r²SCAN+rVV10, and count where it finds them clearly lower. A still lower one isn't ruled out.", "Only the nearest neighbours are listed, so longer bonds may be left out.", "The remaining notes are on the crystal's structure and ground state.", "The gap in r²SCAN+rVV10 is typically 20 to 30% too narrow, by our tests."], "caution": "Some of these results are doubtful; see the notes after them.", "values": {"host_band_gap_eV": 3.29, "stable_charges": null, "transition_levels": [{"charges": "+2/-2", "above_valence_band_eV": null, "below_conduction_band_eV": null}]}, "structure": {"cell": {"a": 14.216, "b": 4.285, "c": 10.502, "beta": 119.5}, "sites": [["Sr", "2a", 0, 0, 0], ["Sr", "4i", 0.2019, 0, 0.8045], ["Sr", "4i", 0.3969, 0, 0.6034], ["Se", "2c", 0, 0, 0.5], ["S", "4i", 0.2007, 0, 0.2981], ["S", "4i", 0.4008, 0, 0.0996]], "relaxed_in": "r²SCAN+rVV10", "starting_structure": "a calculated one from the Alexandria database"}, "ground_state": {"method": "r²SCAN+rVV10", "program": "our DFT code", "energy_above_hull_meV_per_atom": 5, "magnetic_order": "none"}, "notes_on_the_results": {"notes": ["Charges from +4 to −2 were calculated, in a supercell of 50 atoms whose images lie 10.5 Å apart. There, at one mean-value k-point, away from Γ, VASP relaxed 51 defect structures with PBEsol, and then, with r²SCAN+rVV10, the best at each charge that the defect held. A relaxation stops, often at its first step in the second functional, once it is predicted to gain under 4 meV more in the first or 8 meV in the second, and that gain is counted. One that runs out of steps may have up to 50 meV left. The size correction (after Kumagai and Oba) uses a static permittivity of 10.3. Of three sites it is on the one that is lowest at a charge of −2, by 0.07 and 0.08 eV in PBEsol. Its other charges were started only there, and on another site its levels may differ.", "VASP then ran HSE06 on seven of the defect's structures and on the perfect cell, with the atoms held. Those are the states that were stable in r²SCAN or might become so, and the hybrid hasn't tested any other charge. The valence-band top is the perfect cell's highest level, moved by r²SCAN's step from its k-point to the true top, and the gap of 3.3 eV is HSE06's by our DFT code.", "As the Fermi level rises through the gap, the defect's charge seems to go from +2 to −2. (+2/−2) isn't settled: at a charge of −1, the study in r²SCAN, with self-interaction taken out, traps its hole, and the hybrid binds it less than that study does, and by under 0.6 eV if at all, on a structure from that study. Whatever that state's energy, the charges 0 and −2 cross 0.58 eV above the valence-band top and 2.72 eV below the conduction-band bottom. The charge of +2 may not be stable at all, since the state at a charge of −1 may lie lower.", "Counting from the valence-band top, the study from r²SCAN+rVV10's energies, in the same gap, has (+2/−1) unsettled at 0.47 eV; (−1/−2) at 0.88 eV. That study's energy at a charge of −1 isn't plain r²SCAN's, whose self-interaction tends to spread a carrier. The trapped hole's energy is taken from its orbital, as calculated in the same structure without that carrier.", "At a charge of −2, its 6 nearest S (at first 3.02 Å away) move about 0.15 Å outwards. At a charge of +2, one S atom nearby moves 2.6 Å, into the empty site, and then has 2 S at 2.11 Å.", "With self-interaction taken out, the study in r²SCAN traps a hole 0.88 eV from the valence-band top, at a charge of −1. Methods can differ by half an eV or more on such a carrier, even on one structure.", "These further numbers aren't settled. A state at a charge of −1 isn't counted, since a carrier is bound less than in r²SCAN with its self-interaction taken out. If it is counted, then by HSE06's own states, at +4, +3, +2, +1, 0, −1 and −2, the metastable (−1/−2) lies 0.41 eV above the valence-band top, and (+2/−2) lies 0.68 eV above the valence-band top. The energy of so spread a hole depends on the cell. At its one k-point, the perfect crystal's highest filled level lies 0.23 eV below the valence-band top, and the hole gains up to 0.09 eV by exchange with itself.", "HSE06 often makes so wide a gap too narrow, by a few tenths of an eV or, in the widest, by over 2 eV, so levels may lie further from one edge or both than is given, and one just inside the true gap may be missed."]}, "run_times": {"this_property": ["Our DFT code, r²SCAN single point, 2 runs (10 atoms): 6 s (36 k-points) and 16 s (144 k-points) on 4 vCPUs (AMD EPYC).", "Our DFT code, r²SCAN single point with band energies (10 atoms, 36 k-points, bands at 86 k-points): 8 s on 16 vCPUs (AMD EPYC).", "Our DFT code, r²SCAN single point with band energies (10 atoms, 36 k-points, bands at 33 k-points): 13 s on 4 vCPUs (AMD EPYC).", "Our DFT code, HSE06 single point with band energies (10 atoms, 36 k-points, bands at 1 k-point): 43 s on 16 vCPUs (Intel Xeon).", "Our DFT code, r²SCAN single point with band energies (10 atoms, 81 k-points, bands at 4 k-points): 12 s on 4 vCPUs (Intel Xeon).", "Our DFT code, r²SCAN DFPT Γ-point phonons, permittivity and Born charges with their ground state (10 atoms, 36 k-points, further k-points of its own for the field's response): 22 s on 16 vCPUs (Intel Xeon).", "pydefect, finite-size charge corrections, 57 runs: 1 to 4 s each on 4 vCPUs (AMD EPYC), summing to 2.5 min.", "Its runs, timed or not, include those on the perfect crystal, and the semilocal search for the defect's structures."]}}